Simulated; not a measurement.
{"material": "amorphous Hf₃₆Nb₂₉Y₂₉Si₆ oxide", "nominal_atomic_percent": {"Hf": 12.0, "Nb": 9.67, "O": 66.67, "Si": 2.0, "Y": 9.67}, "how_its_cells_were_made": "The learned potential PET-MAD-S 1.6 cooled 6 melts of about 100 atoms (starting temperature 4300 to 4500 K) at 95 to 99 K/ps, with its pressure corrected to DFT's, to 45% of their starting temperature, and then to 300 K in a few ps. VASP, in r²SCAN+rVV10 without spin, then relaxed each glass's atoms and volume at 0 K. Springs kept the hot anions from pairing. So fast a quench leaves more disorder than a real glass has, and the composition may really crystallise or unmix.", "cells": 6, "density": {"method": "The volume that VASP's r²SCAN+rVV10 gave after the learned potential's quench.", "known_error": "It was 4% from the measured density (root mean square) in 45 oxide glasses and dense films.", "g_per_cm3": 6.52}, "thermal_conductivity": {"method": "Calculated by the harmonic theory of Allen and Feldman, in r²SCAN+rVV10 without spin, by our plane-wave PAW DFT code. That relaxed each cell's atoms again at its volume, to 0.003 eV/Å, and found its force constants by perturbation theory, at 500 eV and Γ. They were interpolated to 4×4×4 wavevectors, with the long-ranged forces of the Born charges. A mode's diffusivity sums its couplings to the others by the heat flux, and we gave that sum's delta function a Gaussian's standard deviation of 1.1 to 1.2 meV, which is four spacings of the lower half of the modes. The modes have Bose–Einstein statistics, and the structure is frozen at every temperature. Anharmonicity, the long free paths of sound waves, any electrons' heat and a film's interfaces are left out.", "known_error": "It usually reads low, and it failed its check on films. For about 55 bulk oxide glasses at room temperature, it gave a median 0.8 of the measured value, and 0.65 to 1.1 for eight in ten. About a quarter of those were measured as diffusivities, which we multiplied by our own heat capacities. For 19 oxide and nitride films the median was 0.8 too, but that range was 0.5 to 1.6, and it predicted the changes between one laboratory's films no better than assuming none. In–Zn and In–Ga–Zn oxides read 0.45 to 0.75, and no oxide of Hf or Zr could be checked. Other temperatures are nearly unchecked, and the cold values can be much lower still, as Si₃N₄'s was at 100 K.", "numerical_tests": "In tests on three to fourteen oxide cells each, other k-points, a higher cutoff or HSE06 moved the value at 300 K by under 2%. Twice the atoms moved Al₂O₃'s by 2%, and SiO₂'s by −1 ± 8%. VASP's force constants, with our own sum, agreed within 3% in two cells.", "cautions": ["Some of these results are doubtful; see the notes after them."], "at_300_k_w_per_m_k": 0.819, "its_standard_error_over_the_cells": 0.01, "by_cell_at_300_k_w_per_m_k": {"1": 0.778, "2": 0.793, "3": 0.867, "4": 0.816, "5": 0.818, "6": 0.839}, "thermal_diffusivity_at_300_k_mm2_per_s": 0.337, "by_temperature_w_per_m_k": {"100 K": 0.405, "150 K": 0.563, "200 K": 0.677, "250 K": 0.76, "300 K": 0.819, "400 K": 0.892, "500 K": 0.933, "600 K": 0.958}, "notes_on_the_results": {"cautions": ["In cell 6, some interpolated modes away from Γ are imaginary, and are left out."]}}, "minimum_thermal_conductivity": {"method": "Cahill and Pohl's formula, for comparison, with the speeds of sound from Voigt's averages of VASP's r²SCAN+rVV10 elastic constants. For those a learned potential proposed how the ions follow a strain.", "known_error": "For about 75 oxides and nitrides, the value at 300 K was a median 1.0 times the measured one, and 0.7 to 1.6 for eight in ten. Such cells' Young's moduli average about a fifth under the measured ones, so the speeds are probably a tenth low.", "longitudinal_and_transverse_speeds_km_per_s": [5.12, 2.65], "at_300_k_w_per_m_k": 0.94, "at_high_temperature_w_per_m_k": 1.1}, "thermodynamics": {"method": "Our harmonic sums over the same r²SCAN+rVV10 modes of our DFT code, at constant volume.", "known_error": "They weren't checked against measurements. They leave out anharmonicity, expansion, the glass transition and the configurational entropy.", "heat_capacity_j_per_g_k": {"100 K": 0.153, "150 K": 0.232, "200 K": 0.293, "250 K": 0.339, "300 K": 0.372, "400 K": 0.416, "500 K": 0.441, "600 K": 0.456}, "vibrational_entropy_at_300_k_j_per_k_and_mole_of_atoms": 19.6, "zero_point_energy_mev_per_atom": 69.7}, "vibrations": {"method": "Our sums over the same harmonic r²SCAN+rVV10 modes and Allen–Feldman diffusivities of our DFT code, with the cells pooled. A participation ratio is 1 where all atoms share a mode's energy equally.", "known_error": "They weren't checked against measurements. In four cells of various glasses, VASP's wavenumbers agreed within about 5 cm⁻¹ (root mean square). So small a cell describes the lowest band poorly, and overstates a localised mode's participation ratio.", "columns": ["per cent of the modes", "their mean diffusivity in mm²/s", "per cent of the conductivity at 300 K", "their mean participation ratio at Γ", "per cent of the infrared intensity at Γ, by the Born charges of every cell"], "by_wavenumber_per_cm": {"0 to 100": [8.6, 0.578, 19.4, 0.22, 0.9], "100 to 200": [18.4, 0.383, 26.7, 0.32, 5.6], "200 to 300": [17.4, 0.298, 18.3, 0.4, 17.0], "300 to 400": [14.4, 0.282, 12.8, 0.37, 21.7], "400 to 500": [13.0, 0.276, 9.8, 0.32, 18.0], "500 to 600": [11.0, 0.267, 6.8, 0.27, 15.3], "600 to 700": [7.1, 0.288, 3.8, 0.25, 10.3], "700 to 800": [5.0, 0.266, 2.0, 0.19, 4.8], "800 to 900": [3.2, 0.09, 0.3, 0.08, 2.8], "900 to 1000": [1.6, 0.071, 0.1, 0.04, 2.9], "1000 to 1100": [0.4, 0.051, 0.0, 0.03, 0.9]}}, "dielectric_response": {"method": "Perturbation theory in r²SCAN+rVV10 by our DFT code, on a shifted 2×2×2 mesh, with the ions' part from the harmonic modes at Γ. One soft mode can dominate that part in a cell, so these are medians over every cell.", "known_error": "These weren't themselves checked against measurements. In 356 oxide cells both constants were a median 2% above those of a method in VASP, whose static constant erred by about 25% against measured oxides. That one was 1.6 to 1.8 times too high for five of nine films with much La or Zr, and only 0.4 to 0.6 of the four highest measured constants, those of Nb₂O₅, SrTa₂O₆, LaLuO₃ and a bismuth borate.", "electronic_dielectric_constant": 4.34, "static_dielectric_constant": 20.8, "mean_born_charges_e": {"Hf": 5.08, "Nb": 5.74, "O": -2.44, "Si": 3.52, "Y": 3.99}}, "run_times": ["r²SCAN+rVV10 relaxation, perturbation theory with a field and Allen–Feldman sums in our DFT code, 6 runs (96 to 102 atoms): 439 to 869 s each on 16 vCPUs (AMD EPYC)."]}